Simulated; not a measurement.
{"formula": "Zn3Ga3Sn", "space_group": "P6_3/mmc", "property": "optical response and colour of a metal", "method": {"name": "r²SCAN", "program": "dft", "known_error": "In our tests on 21 metals, its reflectance near 633 nm missed the measured one by 4 percentage points in the median, but by 19 to 28 in copper, TiN and AuAl₂, and in an earlier test by 38 in VN."}, "notes": ["The spectrum is that of independent particles, without local fields or spin–orbit coupling. The free electrons' damping isn't calculated, but taken as 0.1 eV. The transitions between bands are smeared by 0.1 eV, and their lifetimes, which would smooth peaks and dips, are left out.", "A reflectance is a flat surface's at normal incidence, and the colour is that of its mirror reflection in daylight. They and ε are means over polarisations. The film is free-standing and has that mean ε, and the sunlight is AM1.5G. The sphere is far smaller than the wavelength, and a value for a range is a mean over photon energy.", "The lowest plasmon is taken as the first energy at which ε₁ rises through zero with an ε₂ under 2, or under 5 if that zero is sharp. The strongest peak of energy loss can lie far higher. Over 8 eV ε₁ often grazes zero, so the plasmon can be many eV wide, and another zero could have counted. Its energy hasn't been tested against measurement.", "The remaining notes are on the crystal's structure and ground state.", "r²SCAN puts grey tin, the reference for Sn, about 0.1 eV per atom too far below white tin, the metal (against the real difference in Mehl et al., arXiv:2010.07168). So a metal's formation energy can be about 0.1 eV too high for each Sn atom, as our fit to measured intermetallics also finds, with a wide scatter. That changes its energy above the hull only where elemental Sn is a competing phase."], "structure": {"cell": {"a": 7.844, "c": 4.848}, "sites": [["Zn", "6h", 0.5452, 0.0904, 0.25], ["Ga", "6h", 0.8865, 0.773, 0.25], ["Sn", "2c", "1/3", "2/3", 0.25]], "relaxed_in": "r²SCAN", "starting_structure": "a calculated one from the Alexandria database"}, "values": {"unscreened_plasma_energy_of_free_electrons_eV": 6.95, "least_unscreened_plasma_energy_over_polarisations_eV": 6.36, "polarisation_of_plasmon_and_onset": "along c", "lowest_plasmon_eV": 13.21, "interband_onset_eV": null, "reflectance_percent": {"450 nm": 86, "550 nm": 85, "633 nm": 86, "650 nm": 85}, "permittivity_at_633_nm": {"ε1": -46, "ε2": 31}, "interband_ε2": {"0.5 eV": 152, "0.75 eV": 106, "1 eV": 96, "1.25 eV": 86, "1.5 eV": 62, "2 eV": 28, "3 eV": 8.6, "5 eV": 1.9}, "plasmonic_quality_−ε1/ε2_at_633_nm": 1.5, "colour_CIELAB": {"L*": 94, "a*": 1, "b*": 0, "C*": 1}, "sunlight_absorbed_by_an_opaque_piece_percent": 16, "daylight_through_a_10_nm_film_percent": 9, "width_of_hyperbolic_range_eV": 0.0, "absorption_of_a_small_sphere_in_water_um2_per_um3": {"400 to 700 nm": 4.2, "700 to 1350 nm": 1.3}, "mean_interband_ε2_from_800_to_2500_nm": 96}, "ground_state": {"method": "r²SCAN", "program": "dft", "energy_above_hull_meV_per_atom": 129, "magnetic_order": "none"}, "notes_on_the_results": {"notes": ["The free electrons' plasma energy is 6.95 eV (6.4 across c and 8.0 along c). The plasmon is given for light polarised along c, where the crystal conducts best. With the transitions between bands, the lowest plasmon lies at 13.21 eV, where that polarisation's ε₁ rises through zero and ε₂, with the free electrons' part, is 0.32.", "For light polarised along c, the ε₂ of the transitions between bands is already over 1 at 0.3 eV, the lowest energy that is looked at, so no onset is given. A clear window, in which it stays under 1 just above the plasmon, is looked for only where the plasmon lies under 5 eV.", "At 633 nm, depending on the polarisation, it reflects 83% across c and 90% along c, a contrast of 7 points.", "The absorption of a small sphere of it in water has no strong, clear peak between 0.5 and 5 eV, but rises to 58 μm² per μm³ by 5 eV. The sphere's plasmon needs ε₁ near −3.5 and a small ε₂."]}, "run_times": {"this_property": ["r²SCAN single point with independent-particle optics (14 atoms, 324 k-points, 168 bands, k·p interpolation between the k-points): 1.8 min on 4 vCPUs (AMD EPYC)."]}}